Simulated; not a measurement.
{"formula": "WB4", "space_group": "P6_3/mmc", "property": "relaxed structure and ground state", "method": {"name": "vdW-DF3-opt2", "program": "VASP 6.6.1", "in_general": "The crystal is relaxed with density functional theory in VASP, a plane-wave PAW code, using vdW-DF3-opt2, a nonlocal van der Waals functional, with spin. DFT starts from a learned potential's guess (PET-MAD or PET-OMat) where that lies near the starting structure, and from the starting structure too where the guess goes far. A few collinear magnetic orders are tried wherever a moment survives, and the relaxation keeps the starting symmetry unless such an order lowers it. All this is at 0 K, for perfectly ordered crystals, without zero-point energy, spin–orbit coupling or a Hubbard U. VASP gives the energies, forces and stresses, and our own optimiser moves the atoms and the cell, with the stress corrected for the finite cutoff.", "caveats": ["Two compounds called WB₄ have this group. This is the stoichiometric one, made under high pressure, and a model of the usual one, which is about WB₄.₂, is calculated apart."]}, "structure": {"cell": {"a": 2.947, "c": 10.985}, "sites": [["W", "2c", "1/3", "2/3", 0.25], ["B", "4f", "1/3", "2/3", 0.0458], ["B", "4f", "1/3", "2/3", 0.611]], "relaxed_in": "vdW-DF3-opt2", "starting_structure": "a calculated one from the Open Quantum Materials Database", "before_relaxation": {"space_group": "P6_3/mmc", "cell": {"a": 2.951, "c": 10.999}, "sites": [["W", "2c", "1/3", "2/3", 0.25], ["B", "4f", "1/3", "2/3", 0.0454], ["B", "4f", "1/3", "2/3", 0.6109]]}}, "values": {"volume_Å3_per_atom": 8.26, "density_g_per_cm3": 9.13, "formation_energy_eV_per_atom": -0.242, "band_gap_eV": 0.0, "magnetic_order": "none"}, "notes_on_the_results": {"notes": ["Relaxed WB₄: space group P6_3/mmc, 10 atoms in the primitive cell, 8.26 Å³ per atom, 9.13 g/cm³", "Neighbours: W has 8 B (2 at 2.24 and 6 at 2.29 Å) and 6 W at 2.95 Å. B1 has 7 B (1 at 1.72, 3 at 1.85 and 3 at 1.98 Å) and 1 W at 2.24 Å. B2 has 4 B (1 at 1.72 and 3 at 1.85 Å) and 3 W at 2.29 Å.", "Formation energy: −0.242 eV per atom, from bcc W (space group Im-3m) and α-rhombohedral B (space group R-3m).", "Magnetism: no moments survive from a start with parallel spins.", "Band gap (vdW-DF3-opt2): none, so it is a metal. Its electrons could fill whole bands, but these overlap the next by at least 0.87 eV. The density of states at the Fermi level, averaged over about 0.1 eV, is 0.10 per eV per atom."]}, "run_times": {"this_calculation": ["The learned potential PET-MAD, first guess at the structure, which DFT may not use (10 atoms): 15 s on 4 vCPUs (AMD EPYC).", "VASP, vdW-DF3-opt2 single point, 2 runs (10 atoms): 41 s (72 k-points, spin-polarised, light settings) and 51 s (784 k-points) on 16 vCPUs (AMD EPYC).", "The learned potential PET-OMat, finite-difference Hessian to precondition DFT's relaxation, 2 runs (10 atoms): 10 to 11 s each on 4 vCPUs (AMD EPYC).", "VASP, vdW-DF3-opt2 relaxation, 2 runs (10 atoms, 3 steps): 2.0 min (784 k-points) and 4.4 min (300 k-points) on 16 vCPUs (AMD EPYC).", "VASP, vdW-DF3-opt2 single point with band energies (10 atoms, 676 k-points, bands at 125 k-points): 93 s on 16 vCPUs (AMD EPYC).", "Together these used 2.6 vCPU-hours."]}}